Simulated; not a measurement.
{"formula": "Fe6Ni5Pd", "space_group": "Cmmm", "property": "relaxed structure and formation energy", "method": {"name": "r²SCAN", "program": "dft", "known_error": "On magnetic metals in our tests, it missed measured formation enthalpies by 0.08 eV per atom and volumes by 2% on average. Its competing phases and elements may have used any of our builds. Put on one zero, their energies agreed within 0.13 meV per atom in nine of ten, but about one magnetic run in fifty ended in another state."}, "notes": ["A learned potential took the relaxation's first steps, and DFT finished it. No distortion of lower symmetry was looked for, except any that an order of spins or orbitals brings, so the crystal may be unstable against one.", "The hull is built from a list of measured and predicted phases of these elements, in the same method. Most of those were relaxed by a learned potential and then loosely by DFT, which in a few left the potential's cell as it was.", "In our tests the cohesive energies of 22 transition metals missed by 0.4 eV per atom on average, and a compound carries its elements' errors in proportion.", "The states at the Fermi level are averaged over about 0.1 eV.", "A label such as Fe1 counts that element's sites, in the structure's order.", "The formation energy is relative to ferromagnetic bcc Fe, ferromagnetic fcc Ni and fcc Pd (ferromagnetic in r²SCAN, unlike the real metal; the moments lower that metal by about 10 meV per Pd atom).", "Our list of phases has no other structure of this formula, so none was compared.", "r²SCAN puts the magnetic metals Cr, Fe and Co too low in energy beside many of their compounds, so one that has been made can seem unstable, most of all where that element is among its competing phases. In our tests, the formation energies of CoSb, Co₂P, Zr₂Co, HfCo₂, FeGe, FeSi and Cr₃Si lay about 0.1 to 0.2 eV per atom above measured ones, but those of Pt's alloys with Cr or Fe (CrPt₃, FePt, FePt₃ and Fe₃Pt) lay about as far below.", "r²SCAN can give a metal moments that are too large, or that the real one lacks, and can choose the wrong order."], "structure": {"cell": {"a": 3.584, "b": 10.786, "c": 7.192}, "sites": [["Fe", "4k", 0, 0, 0.2396], ["Fe", "8n", 0, 0.3305, 0.2448], ["Ni", "2b", 0.5, 0, 0], ["Ni", "4i", 0, 0.1668, 0], ["Ni", "4j", 0, 0.1708, 0.5], ["Pd", "2c", 0.5, 0, 0.5]], "relaxed_in": "r²SCAN", "before_relaxation": {"source": "a calculated one from the Alexandria database", "space_group": "Cmmm", "cell": {"a": 3.585, "b": 10.804, "c": 7.279}, "sites": [["Fe", "4k", 0, 0, 0.2403], ["Fe", "8n", 0, 0.3305, 0.2449], ["Ni", "2b", 0.5, 0, 0], ["Ni", "4i", 0, 0.1668, 0], ["Ni", "4j", 0, 0.1712, 0.5], ["Pd", "2c", 0.5, 0, 0.5]]}}, "values": {"formation_energy_eV_per_atom": -0.093, "energy_above_hull_meV_per_atom": 15, "cohesive_energy_eV_per_atom": 4.71, "band_gap_eV": 0.0, "states_at_fermi_level_per_eV_per_atom": 0.6, "unenhanced_sommerfeld_coefficient_mJ_per_K2_per_mol_of_atoms": 1.42, "density_g_per_cm3": 8.78, "volume_Å3_per_atom": 11.59, "magnetic_order": "ferromagnetic", "kind_of_order_is_decided_in_this_method": true, "net_moment_μB_per_formula_unit": 21.01, "dimensions_of_bonding": 3, "is_polar": false, "nearest_neighbours_Å": {"Ni–Ni": 2.48, "Fe–Ni": 2.49, "Ni–Pd": 2.57}, "neighbours": {"Fe1": "6 Ni (4 at 2.49 and 2 at 2.63 Å), 4 Fe at 2.56 Å and 2 Pd at 2.59 Å [cuboctahedron]", "Fe2": "7 Ni at 2.49 to 2.57 Å, 4 Fe (2 at 2.50 and 2 at 2.56 Å) and 1 Pd at 2.59 Å [cuboctahedron]", "Ni1": "8 Fe (4 at 2.49 and 4 at 2.54 Å) and 4 Ni at 2.54 Å [cuboctahedron]", "Ni2": "8 Fe (4 at 2.49 and 4 at 2.51 Å) and 4 Ni at 2.54 Å [cuboctahedron]", "Ni3": "2 Ni at 2.48 Å, 8 Fe (2 at 2.52, 4 at 2.57 and 2 at 2.63 Å) and 2 Pd at 2.57 Å [cuboctahedron]", "Pd": "4 Ni at 2.57 Å and 8 Fe at 2.59 Å [cuboctahedron]"}, "shortest_distances_of_other_pairs_Å": {"Pd–Pd": 3.58}, "lowest_mixture_of_other_formulas": [{"formula": "FeNi", "space_group": "P4/mmm", "share_of_atoms": 0.821, "formation_energy_eV_per_atom": -0.105, "structure_is_from": "the Materials Project"}, {"formula": "FePd2", "space_group": "I4/mmm", "share_of_atoms": 0.125, "formation_energy_eV_per_atom": -0.161, "structure_is_from": "Alexandria"}, {"formula": "Fe8Ni", "space_group": "I4/mmm", "share_of_atoms": 0.054, "formation_energy_eV_per_atom": -0.044, "structure_is_from": "Alexandria"}], "energy_above_that_mixture_meV_per_atom": 15}, "run_times": {"relaxation_and_ground_state": ["The learned potential PET-OMat, first guess at the structure, which DFT may not use (12 atoms): 10 s on 4 vCPUs (AMD EPYC).", "r²SCAN single point, 2 runs (12 atoms): 15 s (324 k-points, light settings) and 16 s (80 k-points, spin-polarised) on 4 vCPUs (AMD EPYC).", "r²SCAN single point, 29 runs (spin-polarised): from 12 s (12 atoms, 324 k-points, light settings) to 66 s (24 atoms, 384 k-points) on 16 vCPUs (AMD EPYC), summing to 14 min.", "r²SCAN relaxation, 6 runs (spin-polarised): from 20 s (12 atoms, 288 k-points, 6 steps) to 86 s (24 atoms, 144 k-points, 6 steps) on 16 vCPUs (AMD EPYC), summing to 6.0 min.", "r²SCAN single point (24 atoms, 162 k-points, spin-polarised, light settings): 2.0 min on 16 vCPUs (AMD EPYC).", "r²SCAN single point with band energies (12 atoms, 750 k-points, bands at 275 k-points, spin-polarised): 45 s on 16 vCPUs (AMD EPYC).", "Together these used 6.0 vCPU-hours."]}}